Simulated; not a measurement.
{"formula": "NiIr2F8", "space_group": "C2/m", "property": "a calculation that gave no result", "of": {"calculation": "a fit to the energies of spin orders", "settings": {"transition": "Néel"}}, "method": {"name": "a fit to the energies of spin orders, for the crystal as relaxed in r²SCAN+U (U = 2.4 eV on Ni)", "program": "The DFT code for the ground state"}, "notes": ["Those differ slightly, which adds to the error of any difference between the runs, and can by itself fail a check.", "The remaining notes are on the crystal's structure and ground state.", "The magnetic orders were compared without spin–orbit coupling, which is strong on Ir, and can change which is lowest.", "r²SCAN+U can choose the wrong magnetic order, or give one to a crystal that really has none."], "caution": "The crystal's structure or ground state is in some doubt; see the notes after the results.", "structure": {"cell": {"a": 9.468, "b": 7.189, "c": 3.975, "beta": 107.47}, "sites": [["Ni", "2a", 0, 0, 0], ["Ir", "4i", 0.3698, 0, 0.868], ["F", "4i", 0.137, 0, 0.6948], ["F", "4i", 0.3573, 0, 0.3629], ["F", "8j", 0.1377, 0.2296, 0.1687]], "relaxed_in": "r²SCAN+U (U = 2.4 eV on Ni)", "starting_structure": "a calculated one from the Alexandria database"}, "ground_state": {"method": "r²SCAN+U", "program": "dft", "energy_above_hull_meV_per_atom": 181, "magnetic_order": "antiferromagnetic"}, "notes_on_the_results": {"notes": ["The calculation in r²SCAN+U (U = 2.4 eV on Ni) gave no ordering temperature. The couplings were to be fitted to the energies of collinear orders. 14 runs were made, in cells of up to 22 atoms, of which 4 are left out, for moments that changed their sizes or directions. The k-meshes have 72 to 147 points. That leaves too few to fix the couplings, so there are no values. Spins that turn over or change size with their order don't follow a Heisenberg model.", "The remaining notes are on the crystal's structure and ground state.", "Against the structure on which the magnetic orders were first compared, the lowest one's relaxation shifts atoms by up to 0.04 Å.", "The crystal has moments on Ir, which has no U, and in our tests on such compounds the gap in r²SCAN+U was typically a third of HSE06's."]}, "run_times": {"this_calculation": ["r²SCAN+U single point, 10 runs (22 atoms, spin-polarised): from 10 s (75 k-points) to 24 s (84 k-points) on 16 vCPUs (AMD EPYC), summing to 2.5 min.", "r²SCAN+U single point, 2 runs (11 atoms, 147 k-points, spin-polarised): 20 to 22 s each on 4 vCPUs (AMD EPYC).", "r²SCAN+U single point (11 atoms, 147 k-points, spin-polarised): 86 s on 4 vCPUs (AMD EPYC).", "r²SCAN+U single point (22 atoms, 84 k-points, spin-polarised): 5.7 min on 16 vCPUs (AMD EPYC).", "Together these used 2.3 vCPU-hours."]}}